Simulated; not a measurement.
{"formula": "ZnIn2Ga9", "space_group": "P4/mmm", "property": "optical response and colour of a metal", "method": {"name": "r²SCAN", "program": "dft", "known_error": "In our tests on 21 metals, its reflectance near 633 nm missed the measured one by 4 percentage points in the median, but by 19 to 28 in copper, TiN and AuAl₂, and in an earlier test by 38 in VN."}, "notes": ["The spectrum is that of independent particles, without local fields or spin–orbit coupling. The free electrons' damping isn't calculated, but taken as 0.1 eV. The transitions between bands are smeared by 0.1 eV, and their lifetimes, which would smooth peaks and dips, are left out.", "A reflectance is a flat surface's at normal incidence, and the colour is that of its mirror reflection in daylight. They and ε are means over polarisations. The film is free-standing and has that mean ε, and the sunlight is AM1.5G. The sphere is far smaller than the wavelength, and a value for a range is a mean over photon energy.", "The lowest plasmon is taken as the first energy at which ε₁ rises through zero with an ε₂ under 2, or under 5 if that zero is sharp. The strongest peak of energy loss can lie far higher. Over 8 eV ε₁ often grazes zero, so the plasmon can be many eV wide, and another zero could have counted. Its energy hasn't been tested against measurement."], "caution": "The crystal's structure or ground state is in some doubt; see the notes after the results.", "structure": {"cell": {"a": 3.836, "c": 15.88}, "sites": [["Zn", "1a", 0, 0, 0], ["In", "2g", 0, 0, 0.2925], ["Ga", "1c", 0.5, 0.5, 0], ["Ga", "2e", 0, 0.5, 0.5], ["Ga", "2h", 0.5, 0.5, 0.3709], ["Ga", "4i", 0, 0.5, 0.1382]], "relaxed_in": "r²SCAN", "starting_structure": "a calculated one from the Alexandria database"}, "values": {"unscreened_plasma_energy_of_free_electrons_eV": 8.51, "least_unscreened_plasma_energy_over_polarisations_eV": 5.85, "polarisation_of_plasmon_and_onset": "across c", "lowest_plasmon_eV": 13.03, "interband_onset_eV": null, "reflectance_percent": {"450 nm": 87, "550 nm": 86, "633 nm": 86, "650 nm": 86}, "permittivity_at_633_nm": {"ε1": -43, "ε2": 27}, "interband_ε2": {"0.5 eV": 228, "0.75 eV": 117, "1 eV": 68, "1.25 eV": 57, "1.5 eV": 40, "2 eV": 25, "3 eV": 7.9, "5 eV": 1.5}, "plasmonic_quality_−ε1/ε2_at_633_nm": 1.6, "colour_CIELAB": {"L*": 94, "a*": 0, "b*": -1, "C*": 1}, "sunlight_absorbed_by_an_opaque_piece_percent": 12, "daylight_through_a_10_nm_film_percent": 10, "width_of_hyperbolic_range_eV": 0.0, "absorption_of_a_small_sphere_in_water_um2_per_um3": {"400 to 700 nm": 4.0, "700 to 1350 nm": 1.0}, "mean_interband_ε2_from_800_to_2500_nm": 90}, "ground_state": {"method": "r²SCAN", "program": "dft", "energy_above_hull_meV_per_atom": 119, "magnetic_order": "none"}, "notes_on_the_results": {"notes": ["The free electrons' plasma energy is 8.51 eV (9.6 across c and 5.8 along c). The plasmon is given for light polarised across c, where the crystal conducts best. With the transitions between bands, the lowest plasmon lies at 13.03 eV, where that polarisation's ε₁ rises through zero and ε₂, with the free electrons' part, is 0.15.", "For light polarised across c, the ε₂ of the transitions between bands is already over 1 at 0.3 eV, the lowest energy that is looked at, so no onset is given. A clear window, in which it stays under 1 just above the plasmon, is looked for only where the plasmon lies under 5 eV.", "At 633 nm, depending on the polarisation, it reflects 87% across c and 84% along c, a contrast of 3 points.", "The absorption of a small sphere of it in water has no strong, clear peak between 0.5 and 5 eV, but rises to 40 μm² per μm³ by 5 eV. The sphere's plasmon needs ε₁ near −3.5 and a small ε₂.", "The remaining notes are on the crystal's structure and ground state.", "The crystal's relaxation moved far from the starting structure."]}, "run_times": {"this_property": ["r²SCAN single point with independent-particle optics (12 atoms, 256 k-points, 128-point k-mesh for the optics, 152 bands, k·p interpolation between the k-points): 1.9 min on 4 vCPUs (Intel Xeon)."]}}